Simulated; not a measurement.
{"formula": "Y8Cu2S", "space_group": "C2/m", "property": "magnetic moments under pressure", "method": {"name": "r²SCAN, from cells of slightly less and more volume with the shape and atoms relaxed, at 0 K", "program": "dft", "known_error": "In our tests of r²SCAN on three strongly magnetic metals, the net moment's fall with pressure was within 12% of the measured one in two of them, but three times too small in YFe₂, and in 29 crystals whose d ln m/d ln V was 1 or more, another meta-GGA found no magnetic order in half, and typically differed by a factor of two in the rest."}, "notes": ["The remaining notes are on the crystal's structure and ground state.", "r²SCAN can give a metal moments that are too large, or that the real one lacks, and can choose the wrong order."], "caution": "The crystal's structure or ground state is in some doubt; see the notes after the results.", "values": {"log_moment_slope_with_log_volume": -0.34, "hydrostatic_bulk_modulus_GPa": 50.2}, "structure": {"cell": {"a": 18.03, "b": 3.738, "c": 9.019, "beta": 95.76}, "sites": [["Y", "4i", 0.0954, 0, 0.5497], ["Y", "4i", 0.1544, 0, 0.9858], ["Y", "4i", 0.2828, 0, 0.6705], ["Y", "4i", 0.4829, 0, 0.781], ["Cu", "4i", 0.3276, 0, 0.2464], ["S", "2a", 0, 0, 0]], "relaxed_in": "r²SCAN", "starting_structure": "a calculated one from the Alexandria database"}, "ground_state": {"method": "r²SCAN", "program": "dft", "energy_above_hull_meV_per_atom": 44, "magnetic_order": "antiferromagnetic", "kind_of_order_is_decided_in_this_method": false}, "notes_on_the_results": {"notes": ["With 2% less and more volume (steps of 0.02 in ln V), and the shape and atoms relaxed, in the same magnetic order, the pressure changes by +1.05 and −0.96 GPa, which is a bulk modulus of 50.2 GPa. Each 1% of volume changes a by 0.41%, b by 0.28% and c by 0.30%, and the angles too.", "The integral of the spin density's size, which is 0.41 μB per atom, changes by +0.55% when squeezed and by −0.79% when stretched, so d ln m/d ln V is −0.34.", "The remaining notes are on the crystal's structure and ground state.", "The magnetic order is undecided, since the lowest states are too close to rank with confidence."]}, "run_times": {"this_property": ["r²SCAN relaxation in a fixed cell, 9 runs (22 atoms, 160 k-points, spin-polarised): from 3.2 min (4 steps) to 7.7 min (7 steps) on 16 vCPUs, summing to 46 min."]}}